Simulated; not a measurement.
{"formula": "CsSnCl3", "space_group": "Pm-3m", "property": "the band gap in LAK, TASK, mTASK or HLE17, semilocal stand-ins for a hybrid", "method": {"name": "a meta-GGA made for gaps, starting from the crystal as relaxed in r²SCAN+rVV10", "program": "VASP 6.6.1", "settings": {"functional": "HLE17"}, "run_in": "HLE17", "in_general": "Each meta-GGA is self-consistent on the ground state's structure and magnetic order, without spin–orbit coupling. Against measured gaps, our mean signed errors for s–p semiconductors and for insulators over 4.5 eV were: TASK +0.1 and −0.5 eV, mTASK +0.4 and +0.5, LAK −0.2 and −2.4, HLE17 −0.3 and −1.7, and r²SCAN −0.6 and −2.5. All were low for oxides with empty d shells, and TASK averaged −0.7 in oxides and fluorides. VASP gives the levels, and our own scripts find the band edges. Any check in GPAW calls Libxc through a wrapper of our own for LAK and HLE17, and makes some of its PAW files afresh.", "caveats": ["HLE17's authors scaled its exchange and correlation empirically, partly to match semiconductors' measured band gaps, and this crystal may have been among those used."]}, "structure": {"cell": {"a": 5.521}, "sites": [["Cs", "1a", 0, 0, 0], ["Sn", "1b", 0.5, 0.5, 0.5], ["Cl", "3c", 0, 0.5, 0.5]], "relaxed_in": "r²SCAN+rVV10", "starting_structure": "a calculated one from the Materials Project"}, "values": {"band_gap_in_HLE17_in_eV": 1.78, "excess_of_the_least_direct_gap_over_the_band_gap_in_HLE17_in_eV": 0}, "notes_on_the_results": {"notes": ["Band gap in HLE17, by VASP, on the structure that r²SCAN+rVV10 gave: 1.78 eV, direct, at R.", "Band gap in r²SCAN+rVV10 itself, by our DFT code in the ground state: 0.81 eV, direct, at R."]}, "run_times": {"this_calculation": ["VASP, HLE17 ground state and band-edge search (5 atoms, 108 k-points): 80 s on 16 vCPUs (AMD EPYC)."]}}